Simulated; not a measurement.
{"formula": "Zn2GeSiN4", "space_group": "P2_1", "property": "surface energy and band edges", "of": {"face": "(0 0 1)", "termination": "N, with ZnGe at 0.11 Å beneath it as cut"}, "method": {"name": "r²SCAN on a slab, with HSE06 for the band edges that are marked so", "program": "dft", "known_error": "In our tests on ten faces, ionisation energies were on average 0.4 eV off in HSE06 and 0.8 in r²SCAN, and up to 1.1 and 1.7 too low (MgO), and seven faces' affinities 0.3 and 0.4 eV off on average, and up to 0.9 and 1.2; the surface energy is untested."}, "notes": ["The band edges are the crystal's own, and leave out the face's states in the gap.", "The cut breaks 7.3 Ge–N (1.84 Å) and 7.3 Zn–N (2.06 Å) bonds per nm², for the two new faces together.", "The slab is bare and stoichiometric. A learned potential (PET-OMat) chose its cut and starting positions, from which r²SCAN relaxed it, with its middle held. A reconstruction may have been missed.", "The remaining notes are on the crystal's structure and ground state.", "The gap in r²SCAN is typically 20 to 30% too narrow, by our tests."], "structure": {"cell": {"a": 5.343, "b": 5.098, "c": 6.342, "beta": 90.25}, "sites": [["Zn", "2a", 0.0787, 0, 0.3721], ["Zn", "2a", 0.4106, 0.5009, 0.8788], ["Ge", "2a", 0.4245, 0.503, 0.3704], ["Si", "2a", 0.0742, -0.0011, 0.8786], ["N", "2a", 0.0573, 0.3423, 0.9035], ["N", "2a", 0.091, 0.4007, 0.3482], ["N", "2a", 0.3864, 0.8991, 0.8603], ["N", "2a", 0.4361, 0.8653, 0.3879]], "relaxed_in": "r²SCAN", "starting_structure": "a calculated one from the Materials Project", "slab": {"atoms": 48, "thickness_A": 19.0, "surface_cell": {"a": 5.1, "b": 5.34, "gamma": 90.0}}}, "values": {"surface_energy_J_per_m2": 2.01, "ionisation_energy_eV": 6.48, "electron_affinity_eV": 3.31, "ionisation_energy_hse06_eV": 7.0, "electron_affinity_hse06_eV": 2.84, "gap_at_face_eV": 2.6, "filled_surface_states_above_valence_top_eV": 0.2, "empty_surface_states_below_conduction_bottom_eV": 0.37, "tensile_surface_stress_averaged_over_directions_N_per_m": -0.3, "outer_atoms_move_out_from_slab_middle_A": {"N": 0.1}}, "ground_state": {"method": "r²SCAN", "program": "dft", "energy_above_hull_meV_per_atom": 6, "magnetic_order": "none"}, "run_times": {"this_property": ["The learned potential PET-OMat, first guess at the structure, which DFT may not use (16 atoms): 14 s on 4 vCPUs (AMD EPYC).", "The learned potential PET-OMat, screening and relaxations of candidate slabs, 4 runs (at most 128 atoms): from 1.9 min (1 face) to 10 min (16 faces) on 16 vCPUs (AMD EPYC), summing to 17 min.", "r²SCAN relaxation in a fixed cell (32 atoms, 12 k-points, cell with vacuum, 5 steps): 47 s on 4 vCPUs (AMD EPYC).", "r²SCAN single point, 4 runs: from 9 s (16 atoms, 4×4×4 k-mesh) to 3.7 min (16 atoms, 1,232 k-points) on 4 vCPUs, summing to 6.0 min.", "r²SCAN relaxation in a fixed cell, 5 runs (cell with vacuum): from 12 s (48 atoms, 12 k-points, 4 steps) to 50 s (80 atoms, 15 k-points, 5 steps) on 16 vCPUs, summing to 2.3 min.", "r²SCAN single point, 11 runs: from 10 s (16 atoms, 216 k-points) to 3.5 min (80 atoms, 77 k-points, cell with vacuum) on 16 vCPUs, summing to 9.3 min.", "r²SCAN single point, 5 runs: from 23 s (16 atoms, 72 k-points) to 58 s (16 atoms, 210 k-points) on 4 vCPUs (Intel Xeon), summing to 3.7 min.", "r²SCAN single point with band energies, 3 runs (cell with vacuum): from 36 s (48 atoms, 16 k-points, bands at 28 k-points) to 86 s (80 atoms, 24 k-points, bands at 22 k-points) on 16 vCPUs, summing to 2.8 min.", "r²SCAN single point with band energies, 2 runs (16 atoms, bands at 1 k-point): 21 s (36 k-points) and 25 s (54 k-points) on 4 vCPUs (Intel Xeon).", "HSE06 single point with band energies (16 atoms, 36 k-points, bands at 3 k-points): 40 s on 16 vCPUs (Intel Xeon).", "HSE06 single point, 3 runs (cell with vacuum): from 41 s (32 atoms, 9 k-points) to 81 s (48 atoms, 8 k-points) on 16 vCPUs, summing to 3.0 min.", "Together these used 10 vCPU-hours.", "These runs were for 5 cuts of its faces together."]}}